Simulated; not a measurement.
{"formula": "Sr2ScSbO6", "space_group": "P2_1/c", "property": "effective masses", "method": {"name": "r²SCAN without spin–orbit coupling or phonons, as the bare bands' conductivity masses, averaged over each edge's carriers at 300 K", "program": "The DFT code and BoltzTraP2 26.3.1", "known_error": "In our tests against HSE06 with spin–orbit coupling, r²SCAN's mean masses were 8% off for the electrons of 12 semiconductors and 13% off for the holes of nine, which were mostly too light."}, "notes": ["A carrier's mass is the harmonic mean over directions.", "The distance to the next band is the least at one k-point, among the states within 0.1 eV of the edge.", "Coordinates of k are in the reciprocal axes of the conventional cell.", "The remaining notes are on the crystal's structure and ground state.", "The gap in r²SCAN is typically 20 to 30% too narrow, by our tests."], "values": {"electron_mass_mₑ": 0.66, "electron_masses_by_direction_mₑ": {"at 2° from the normal to the ab plane": 0.62, "along b": 0.68, "at 2° from a": 0.69}, "electron_density_of_states_mass_mₑ": 0.73, "effective_density_of_conduction_states_at_300_K_per_cm3": 1.6e+19, "conduction_bottom_at": "Γ", "distance_to_the_next_conduction_band_eV": 0.0, "hole_mass_mₑ": 2.5, "hole_masses_by_direction_mₑ": {"along b": 2.3, "at 4° from a": 2.3, "at 4° from the normal to the ab plane": 3.1}, "hole_density_of_states_mass_mₑ": 8.6, "effective_density_of_valence_states_at_300_K_per_cm3": 6.4e+20, "valence_top_at": "zone-boundary point k = (0.5, 0.5, −0.5)", "distance_to_the_next_valence_band_eV": 0.0}, "structure": {"cell": {"a": 5.7, "b": 5.689, "c": 9.848, "beta": 125.3}, "sites": [["Sr", "4e", 0.254, 0.0166, 0.7503], ["Sc", "2a", 0, 0, 0], ["Sb", "2d", 0.5, 0, 0.5], ["O", "4e", 0.2001, 0.0074, 0.2568], ["O", "4e", 0.2642, 0.7213, 0.0296], ["O", "4e", 0.3098, 0.2333, 0.0297]], "relaxed_in": "r²SCAN", "starting_structure": "a calculated one from the Materials Project"}, "ground_state": {"method": "r²SCAN", "program": "dft", "energy_above_hull_meV_per_atom": 0, "magnetic_order": "none"}, "notes_on_the_results": {"notes": ["The valence band comes within 0.02 eV of its top at Γ too.", "Two bands meet at the valence top."]}, "run_times": {"this_property": ["r²SCAN single point with band energies, 5 runs (20 atoms, 36 k-points): from 10 s (bands at 63 k-points) to 40 s (bands at 320 k-points) on 16 vCPUs, summing to 2.3 min.", "r²SCAN single point with band energies, 2 runs (20 atoms, 36 k-points): 11 s (bands at 1 k-point) and 16 s (bands at 16 k-points) on 4 vCPUs (AMD EPYC).", "BoltzTraP2, band interpolation and Boltzmann transport (20 atoms, 8 bands, 590 irreducible k-points): 22 s on 4 vCPUs (Intel Xeon).", "Together these used 40 vCPU-minutes."]}}